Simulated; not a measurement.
{"formula": "NaBi2Sb3O11", "space_group": "Pn-3", "property": "Mössbauer parameters", "of": {"nucleus": "121Sb"}, "method": {"name": "r²SCAN", "program": "dft", "known_error": "In our tests its isomer shifts missed 16 measured ones by 0.5 mm/s on average, and its quadrupole couplings missed 83 measured ones of various elements, three of them Sb's, by 10% in the median."}, "notes": ["The parameters are for atoms at rest. Velocities are for the γ ray of 37.13 keV. The coupling is eQVzz, for the ground level's tabulated quadrupole moment Q of −543 mb (Stone, IAEA, INDC(NDS)-0833, 2021).", "The isomer shift is against InSb, from the density at the nucleus by a straight line that is fitted to the measured shifts of 16 sites. In our tests that line put InSb itself at +0.47 mm/s, and not at zero. How well it ranks similar crystals hasn't been tested.", "Spin–orbit coupling is left out, which can move the gradients at and beside Bi and Sb. In our tests it moved some heavy elements' by next to nothing, and Bi's in Bi₂Se₃ by over half."], "structure": {"origin_choice": 2, "cell": {"a": 9.526}, "sites": [["Na", "4b", 0, 0, 0], ["Bi", "8e", 0.3764, 0.3764, 0.3764], ["Sb", "12g", 0.0892, 0.75, 0.25], ["O", "8e", 0.1478, 0.1478, 0.1478], ["O", "12f", 0.6132, 0.25, 0.25], ["O", "24h", 0.04, 0.0898, 0.7505]], "relaxed_in": "r²SCAN", "starting_structure": "a measured one from the Crystallography Open Database"}, "values": {"sites": {"Sb": {"isomer_shift_mm_per_s": 8.19, "quadrupole_coupling_mm_per_s": -1.66, "Vzz_1e21_V_per_m2": 3.78, "asymmetry": 0.7, "Vzz_axis": "along ⟨100⟩ (towards a neighbouring O)"}}}, "ground_state": {"method": "r²SCAN", "program": "dft", "energy_above_hull_meV_per_atom": 0, "magnetic_order": "none"}, "notes_on_the_results": {"notes": ["By Löwdin's projections, Sb's valence shell holds 0.99 s and 1.77 p electrons, of which the p orbital along the axis of Vzz holds 0.60 electrons, and the two across it 0.59 each on average. These counts move charge from anions to cations, so they compare only between sites with like neighbours, and to about 0.03 electron. In our tests an imbalance of under 0.2 electron followed the gradient poorly. In a few test crystals an s electron was worth about −19 mm/s of shift, and a p electron +1.", "The remaining notes are on the crystal's structure and ground state.", "Without spin–orbit coupling, a wide gap in r²SCAN of an oxide of Bi is typically within about 10% of the measured edge of absorption."]}, "run_times": {"this_property": ["r²SCAN single point with electric field gradients (68 atoms, 54 k-points): 19 s on 16 vCPUs (Intel Xeon).", "r²SCAN single point (68 atoms, 54 k-points): 33 s on 16 vCPUs (Intel Xeon).", "Together these used 14 vCPU-minutes."]}}